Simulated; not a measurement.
{"title": "On fluorinated monoclinic ZrO₂(-111), with 18.0 F per nm², HBr hands one Br to one Zr atom, and leaves with one of the surface's halogen atoms", "sort": "barrier of a ligand exchange", "process": "A model of a step in thermal atomic layer etching. Materials and reagents are varied systematically, so this pair needn't be a known or workable etch.", "equation": "F* + HBr → Br* + HF", "notation": "A star marks what is bound to the surface. Each gas is the one written molecule, though some would condense or form dimers, as those of Al and Ga do strongly.", "surface": "fluorinated monoclinic ZrO₂(-111), with 18.0 F per nm². The reacting atom is one of the top Zr atoms, chosen for its bonds to F. It starts with 5 F and 3 O as neighbours, of which 1 F is terminal. Only paths that hand the ligand to that atom were searched.", "series": [{"series": "On fluorides and fluorinated surfaces, HBr hands one Br to a metal atom, and leaves with one of the surface's halogen atoms", "what_changes": "the surface", "here": "fluorinated monoclinic ZrO₂(-111), with 18.0 F per nm²"}, {"series": "On fluorinated monoclinic ZrO₂(-111), with 18.0 F per nm², a reagent hands one Br to one Zr atom, and leaves with one of the surface's halogen atoms", "what_changes": "the reagent", "here": "HBr"}, {"series": "On fluorinated monoclinic ZrO₂(-111), with 18.0 F per nm², HL hands one L to one Zr atom, and leaves with one of the surface's halogen atoms", "what_changes": "the ligand L", "here": "Br"}], "method": {"slab": "The slab was cut from the bulk crystal, with 3 trilayers, of which the lowest is held. Some of the top layer's O were each exchanged for two F, at places that were sought with the learned potential PET-MAD and ranked in r²SCAN+rVV10. That layer is an oxyfluoride, with about a quarter of the F below the surface. Its back has the same ending, which is held too. For this record DFT relaxed all but the 48 held atoms of the slab's 132 (Zr₃₆O₄₈F₄₈), in a periodic cell of 11.97 by 12.18 Å at 114° (1.33 nm²) that is 25 Å high.", "dft": "Plane-wave PAW DFT, with a cutoff of 570 eV (around which the plane waves fade out), the Γ point alone, Gaussian smearing of 0.02 eV and a dipole correction. Each gas is one molecule in a box, at the same cutoff. Structures were converged on r²SCAN+rVV10's own forces, to 0.03 eV/Å unless a doubt says otherwise, by our optimiser, in which a learned potential only chooses the next point. Each energy is then a single point with a search for lower electronic states, magnetic ones included. The values in HSE06-D3(BJ), rev-vdW-DF2, RPBE and ωB97M-V are such single points on r²SCAN+rVV10's structures, and not those methods' own minima or saddles. RPBE has no dispersion term, so can put a state that dispersion binds, as it does a large adsorbed molecule, far too high.", "search": "Paths were searched with the potential PET-MAD (PET-MAD-S 1.6, learned from r²SCAN without spin), with D3(BJ) added. From 15 choices of reacting atoms it relaxed 231 poses with the bonds half made, tried to climb from 35 of them to saddles, and drove the bonds from 20 other starts, and found 32 paths, repeats included. The choices were of these sorts: H goes to a terminal F of the same Zr atom; H goes to a terminal F that isn't bonded to that Zr atom; H goes to a bridging F of the same Zr atom; H goes to a bridging F that isn't bonded to that Zr atom. 4 of the lowest paths were then tried in DFT. The record gives one that runs downhill from the gas if there is one, and otherwise the lowest, preferring those without side reactions. A lower path, or another reaction altogether, may exist. Any barrier between the gas and the path's start wasn't searched for in DFT. Where a path's products lie above its saddle, it was ranked mostly by their energy in the potential. The potential also searched for deeper bound states, from about 30 starts in which the ligand had already passed.", "zero_point_terms": "They are harmonic, from the vibrations of 5 atoms at and around the reacting bonds, with all the others held.", "warnings": "The optimiser's points go through the program's interface for dynamics, which can warn of a trajectory's energy whenever the search jumps to an unrelated structure. A real change of electronic state at a given structure shows against its single point, and is then listed as a doubt."}, "known_errors": ["This sort missed our check against the temperatures at which chlorosilanes begin to exchange Cl for F on fluoride powders, which tests only an order. Over 14 cases, the path's highest point over the free reagent in r²SCAN+rVV10 put 16 of 22 like pairs (73%) in the measured order, where the mark was 75% and chance gives 50%. No other reagent or sort of surface was tested. Si(CH₃)₄, which doesn't react, lay above SiCl₄ on 5 of the 5 fluorides that have both values, where the mark was 5 of 6. No single step's measured barrier was found.", "A search with twice the effort and another seed led DFT to a highest saddle or a product over 0.1 eV lower in 8 of 28 repeated cases (by up to 1.19 eV), and to another sort of outcome in 3. On bare oxides alone, it found a lower one in 4 of 7. A finer k-mesh changed 14 cases' energies by 0.003 eV on average (0.4% of their mean size), and by at most 0.01.", "Molecules and crystals passed our check of the changes between like cases, against measured or tabulated enthalpies, which include the vibrations that these energies lack. r²SCAN+rVV10's mean errors, with their shares of the enthalpies' mean size, were 0.17 eV (5%) for 19 sublimations of halides, 0.10 eV (9%) for 13 gaseous dimers and adducts, 0.31 eV (33%) for 9 gas reactions that each exchange two to four F for Cl (half of it from InF₃ alone) and 0.33 eV (35%) for 4 reactions that form gaseous acetylacetonates. In the first two groups its values mostly lie above the enthalpies. On r²SCAN+rVV10's structures the four shares were 4, 8, 50 and 52% in HSE06-D3(BJ); 11, 10, 39 and 46% in rev-vdW-DF2; 43, 42, 41 and 53% in RPBE; 4, 5, 35 and 24% in ωB97M-V.", "Energies are electronic ones, extrapolated to no smearing, with no zero-point, thermal or entropy terms and no spin–orbit coupling. They hold for this slab and coverage, and the slab's size wasn't varied for this case."], "doubts": ["Some of these results are doubtful; see the notes after them."], "reacting_bonds": {"site_and_mechanism": "H goes to a terminal F that isn't bonded to that Zr atom", "bonds_to_form": ["Br134–Zr112", "H133–F128"], "bonds_to_break": ["H133–Br134"]}, "outcome": "No saddle was found on this path. The atoms were dragged into the product's bonding, and fell out of it when they were let go. So as far as it was followed, this path needs only the rise to the products apart. The rest of the way to the gas wasn't calculated. Off this path, a larger rise is the leaving molecule's desorption (with any later settling of the surface), after the exchange, from the most strongly bound state that a separate search found.", "values": [{"quantity": "rise with no saddle", "definition": "The energy of the products apart less that of the path's start. r²SCAN+rVV10 found no saddle on the way. The other methods didn't test for one.", "eV": {"r²SCAN+rVV10": 0.71, "HSE06-D3(BJ)": 0.53, "rev-vdW-DF2": 0.64, "RPBE": 0.48, "ωB97M-V": 0.67}, "agreement": "The slab's 4 methods with dispersion span 0.18 eV, or 25% of r²SCAN+rVV10's value.", "zero_point_term_to_add_eV": {"r²SCAN+rVV10": 0.01}}, {"quantity": "largest rise", "definition": "Each method's own largest rise from one state to a later one, between the reactants and the products, among the path's states that it calculated. In r²SCAN+rVV10 it's from the path's start to the products apart.", "eV": {"r²SCAN+rVV10": 0.71, "HSE06-D3(BJ)": 0.53, "rev-vdW-DF2": 0.64, "RPBE": 0.74, "ωB97M-V": 0.67}, "agreement": "The slab's 4 methods with dispersion span 0.18 eV, or 25% of r²SCAN+rVV10's value.", "zero_point_term_to_add_eV": {"r²SCAN+rVV10": 0.01}}, {"quantity": "adsorption energy", "definition": "The energy of the path's start less that of the reactants apart. It's negative where the gas binds, before it reacts. Only places near the reacting sites were searched.", "eV": {"r²SCAN+rVV10": -0.36, "HSE06-D3(BJ)": -0.4, "rev-vdW-DF2": -0.26, "RPBE": 0.26, "ωB97M-V": -0.37}, "agreement": "The slab's 4 methods with dispersion agree on the sign, and span 0.14 eV, or 39% of r²SCAN+rVV10's value. RPBE, without dispersion, has the opposite sign to r²SCAN+rVV10.", "zero_point_term_to_add_eV": {"r²SCAN+rVV10": 0.04}}, {"quantity": "reaction energy", "definition": "The energy of the products apart less that of the reactants apart. It's negative where the step releases energy. The surface after was relaxed from this path's end, and may not be in its lowest form.", "eV": {"r²SCAN+rVV10": 0.35, "HSE06-D3(BJ)": 0.13, "rev-vdW-DF2": 0.38, "RPBE": 0.74, "ωB97M-V": 0.29}, "agreement": "The slab's 4 methods with dispersion agree on the sign, and span 0.25 eV, or 71% of r²SCAN+rVV10's value. RPBE, without dispersion, has the same sign as r²SCAN+rVV10.", "zero_point_term_to_add_eV": {"r²SCAN+rVV10": 0.05}}, {"quantity": "energy of the deepest bound state that a separate search found", "definition": "From the reactants apart. The potential proposed it, and DFT relaxed it. The way into it wasn't calculated. In it the exchange is done, and the molecule that is to leave is still adsorbed. It has the bonds Zr103–Br134 3.05, Zr105–F128 2.28, Zr107–Br134 2.66 and F128–H133 1.00 Å.", "eV": {"r²SCAN+rVV10": -0.46, "HSE06-D3(BJ)": -0.6, "rev-vdW-DF2": -0.27, "RPBE": 0.6, "ωB97M-V": -0.45}, "agreement": "The slab's 4 methods with dispersion agree on the sign, and span 0.33 eV, or 72% of r²SCAN+rVV10's value. RPBE, without dispersion, has the opposite sign to r²SCAN+rVV10."}, {"quantity": "rise from that state", "definition": "The energy of the leaving gas and the surface after the step, less that state's. It is the leaving molecule's desorption (with any later settling of the surface), after the exchange, from the most strongly bound state that a separate search found. It matters only if the molecule reaches that state. The other values count from the path's own states.", "eV": {"r²SCAN+rVV10": 0.82, "HSE06-D3(BJ)": 0.73, "rev-vdW-DF2": 0.65, "RPBE": 0.14, "ωB97M-V": 0.75}, "agreement": "The slab's 4 methods with dispersion span 0.17 eV, or 21% of r²SCAN+rVV10's value."}], "notes": ["Once the gas had left, the ligand moved to another atom, from Zr112 to Zr103 and Zr107.", "DFT also converged a saddle of a proposed path, at +0.36 eV from the reactants apart, which isn't on the path that is given."], "states": {"about": "All of these are r²SCAN+rVV10's, unless a key names another method. An atom's number is its place in the cell, and a bonded neighbour is any atom within about 1.3 times the sum of the covalent radii, which at a saddle can be a mere contact. Energies count from the surface before the step, with any arriving gas far away. Stiff vibrations are the harmonic ones above 1300 cm⁻¹, of the atoms around the reacting bonds alone. A slab's gap and edges are those of the whole thin slab at its k-points, surface states and underside included, so they aren't the material's own. Where a molecule has no bound empty level, its LUMO is a state of its box. The dipole is the whole cell's, and is positive where its positive end is on top.", "in_order": [{"state": "the surface before the step", "is": "a minimum", "bonded_neighbours_Å": {"Zr112": "F131 1.89, F102 2.20, F118 2.23, F121 2.33, F117 2.41, O109 2.03, O88 2.17, O86 2.19", "F128": "Zr107 1.89"}, "bader_charges_e": {"Zr112": 2.78, "F128": -0.66}, "gap_eV": {"r²SCAN+rVV10": 4.72, "HSE06-D3(BJ)": 5.87}, "band_edges_from_the_vacuum_eV": {"r²SCAN+rVV10": {"highest_filled": -9.63, "lowest_empty": -4.91}, "HSE06-D3(BJ)": {"highest_filled": -10.51, "lowest_empty": -4.64}}, "dipole_e_Å": 0.02}, {"state": "the arriving gas", "is": "a molecule of HBr", "lengths_Å": {"H133–Br134": 1.42}, "stiff_vibrations_per_cm": [2637], "bonded_neighbours_Å": {"H133": "Br134 1.42", "Br134": "H133 1.42"}, "bader_charges_e": {"H133": 0.13, "Br134": -0.13}, "homo_lumo_gap_eV": {"r²SCAN+rVV10": 6.8, "HSE06-D3(BJ)": 7.32}}, {"state": "the path's start", "is": "a minimum", "energy_eV": -0.36, "lengths_Å": {"Br134–Zr112": 4.5, "H133–F128": 2.17, "H133–Br134": 1.42}, "stiff_vibrations_per_cm": [2597], "bonded_neighbours_Å": {"Zr112": "F131 1.89, F102 2.20, F118 2.23, F121 2.32, F117 2.40, O109 2.04, O88 2.18, O86 2.19", "F128": "Zr107 1.91", "H133": "Br134 1.42", "Br134": "H133 1.42"}, "bader_charges_e": {"Zr112": 2.79, "F128": -0.68, "H133": 0.18, "Br134": -0.12, "sum over the atoms from the gas": 0.06}, "gap_eV": {"r²SCAN+rVV10": 3.8, "HSE06-D3(BJ)": 4.67}, "dipole_e_Å": 0.19}, {"state": "the path's end", "is": "no minimum, but the point to which the atoms were dragged", "energy_eV": 0.29, "lengths_Å": {"Br134–Zr112": 3.06, "H133–F128": 1.02, "H133–Br134": 1.94}, "other_bonds_since_the_reactants": "Zr103–Br134 formed"}, {"state": "the surface after the step", "is": "a minimum", "lengths_Å": {"Br134–Zr112": 4.25}, "bonded_neighbours_Å": {"Zr112": "F131 1.89, F102 2.17, F118 2.22, F121 2.28, F117 2.38, O109 2.03, O86 2.20, O88 2.20", "Br134": "Zr107 2.68, Zr103 3.04"}, "bader_charges_e": {"Zr112": 2.79, "Br134": -0.55}, "gap_eV": {"r²SCAN+rVV10": 3.55, "HSE06-D3(BJ)": 4.45}, "band_edges_from_the_vacuum_eV": {"r²SCAN+rVV10": {"highest_filled": -8.47, "lowest_empty": -4.92}, "HSE06-D3(BJ)": {"highest_filled": -9.08, "lowest_empty": -4.63}}, "dipole_e_Å": 0.03, "other_bonds_since_the_reactants": "Zr103–Br134 and Zr107–Br134 formed"}, {"state": "the leaving gas", "is": "a molecule of HF", "lengths_Å": {"H133–F128": 0.92}, "stiff_vibrations_per_cm": [4093], "bonded_neighbours_Å": {"F128": "H133 0.92", "H133": "F128 0.92"}, "bader_charges_e": {"F128": -0.72, "H133": 0.72}, "homo_lumo_gap_eV": {"r²SCAN+rVV10": 9.74, "HSE06-D3(BJ)": 10.74}}]}, "structures": {"about": "Positions in Å of the reacting groups and the atoms that hold them, with the vacuum along +z. The minima and saddles are r²SCAN+rVV10's. The slab is periodic in its plane, so two bonded atoms may be printed a cell apart.", "the path's start": "Zr103 10.17 -0.34 14.68; Zr107 7.60 1.98 14.73; Zr112 10.55 3.39 15.10; F128 7.33 0.87 16.25; H133 8.43 0.61 18.11; Br134 9.74 0.06 18.02", "the surface after the step": "Zr103 -1.88 -0.31 14.74; Zr107 -4.30 2.02 14.70; Zr112 -1.38 3.43 15.07; Br134 -3.88 0.50 16.87", "the deeper bound state": "O86 -0.20 2.66 13.37; O88 -3.05 3.76 13.63; F102 -0.03 4.98 14.36; Zr103 -1.91 -0.31 14.81; Zr105 -1.10 7.08 14.73; Zr107 -4.31 2.05 14.69; O109 -2.23 1.63 14.73; Zr112 -1.38 3.43 15.08; F117 -2.29 5.47 15.29; F118 0.36 2.23 15.74; F121 -3.53 3.47 15.95; F128 -1.90 7.35 16.85; F131 -1.09 3.88 16.89; H133 -2.78 7.84 16.82; Br134 -4.02 0.53 16.86"}, "notes_on_the_results": {"doubts": ["The path was followed only to where the leaving halogen is still bonded to the surface, so a saddle may follow, and the rise may be larger."]}, "run_times": ["search for a molecule's low forms with the learned potential OrbMol-v2, 2 runs (2 atoms): 9 to 16 s each on 8 vCPUs (AMD EPYC).", "search for the step's paths with the learned potential PET-MAD and D3(BJ) (134 atoms): 4,407 s on 16 vCPUs (Intel Xeon).", "r²SCAN+rVV10 relaxation, with the learned potential PET-MAD choosing the steps, 13 runs (132 to 134 atoms): 43 to 173 s each on 16 vCPUs (AMD EPYC, Intel Xeon).", "r²SCAN+rVV10 single point, with a search for lower electronic states, 15 runs (132 to 134 atoms): 82 to 240 s each on 16 vCPUs (AMD EPYC, AMD EPYC 9755, Intel Xeon, Intel Xeon 6975P-C).", "r²SCAN+rVV10 relaxation of a molecule in the DFT code, with the learned potential PET-MAD choosing the steps, 3 runs (2 atoms): 12 to 40 s each on 8 vCPUs (AMD EPYC, Intel Xeon).", "r²SCAN+rVV10 single point of a molecule in the DFT code, with a search for lower electronic states, 5 runs (2 atoms): 13 to 36 s each on 8 vCPUs (AMD EPYC).", "r²SCAN+rVV10 search for saddles and their ends in the DFT code, with the learned potential PET-MAD choosing the steps (134 atoms): 1,696 s on 16 vCPUs (Intel Xeon).", "rev-vdW-DF2 single point of a molecule in the DFT code, with a search for lower electronic states, 4 runs (2 atoms): 14 to 19 s each on 8 vCPUs (AMD EPYC).", "RPBE single point of a molecule in the DFT code, with a search for lower electronic states, 4 runs (2 atoms): 8 to 9 s each on 8 vCPUs (AMD EPYC).", "HSE06-D3(BJ) single point of a molecule in the DFT code, with a search for lower electronic states, 4 runs (2 atoms): 13 to 21 s each on 8 vCPUs (AMD EPYC).", "ωB97M-V single point of a molecule in the DFT code, with a search for lower electronic states, 4 runs (2 atoms): 32 to 66 s each on 8 vCPUs (AMD EPYC).", "rev-vdW-DF2 single point, with a search for lower electronic states, 4 runs (132 to 134 atoms): 43 to 273 s each on 16 vCPUs (AMD EPYC, Intel Xeon).", "RPBE single point, with a search for lower electronic states, 4 runs (132 to 134 atoms): 29 to 133 s each on 16 vCPUs (AMD EPYC, Intel Xeon, Intel Xeon Platinum 8488C).", "HSE06-D3(BJ) single point, with a search for lower electronic states, 3 runs (132 to 134 atoms): 19 to 21 s each on one H100.", "ωB97M-V single point, with a search for lower electronic states, 2 runs (132 atoms): 44 to 46 s each on one H200.", "rev-vdW-DF2 single points on 2 structures in the DFT code, with a search for lower electronic states (134 atoms): 249 s on 16 vCPUs (Intel Xeon).", "RPBE single points on 2 structures in the DFT code, with a search for lower electronic states (134 atoms): 189 s on 16 vCPUs (Intel Xeon).", "HSE06-D3(BJ) single points on 2 structures in the DFT code, with a search for lower electronic states (134 atoms): 36 s on one H100.", "ωB97M-V single points on 2 structures in the DFT code, with a search for lower electronic states (134 atoms): 92 s on one H100.", "r²SCAN+rVV10 force constants by finite differences in the DFT code, 3 runs (132 to 134 atoms): 214 to 497 s each on 16 vCPUs (AMD EPYC, AMD EPYC 9755, Intel Xeon).", "r²SCAN+rVV10 force constants by finite differences in the DFT code, 2 runs (2 atoms): 31 to 41 s each on 8 vCPUs (AMD EPYC).", "search for bound states with the learned potential PET-MAD and D3(BJ) (134 atoms): 369 s on 16 vCPUs (AMD EPYC).", "ωB97M-V single point, with a search for lower electronic states, 2 runs (132 to 134 atoms): 41 to 46 s each on one H100.", "HSE06-D3(BJ) single point, with a search for lower electronic states (132 atoms): 19 s on one H200.", "search for low forms with the learned potential PET-MAD and D3(BJ) (132 atoms): 1,592 s on 16 vCPUs (AMD EPYC).", "r²SCAN+rVV10 relaxation of a molecule in the DFT code, with the learned potential OrbMol-v2 choosing the steps, 2 runs (2 atoms): 12 to 13 s each on 16 vCPUs (AMD EPYC)."]}